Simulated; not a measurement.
{"formula": "ZrRuSb", "space_group": "F-43m", "property": "phonon-limited electrical resistivity", "method": {"name": "Harmonic phonons and their coupling to the electrons by linear response in PBEsol, with spin–orbit coupling, and then the Boltzmann equation, whose result our own script scales to the converged plasma energy", "program": "dft", "known_error": "In our tests on 16 heavy metals it gave 0.6 to 1.3 times the measured resistivities, and typically 0.85 times."}, "notes": ["The mesh of phonons stands for a supercell 13 Å wide. The electrons' smearing of 0.4 eV, with which the phonons were calculated, can hide a weak charge-density wave. For the sums over the Fermi surface, the phonons and their coupling were interpolated onto a much denser mesh.", "Spin fluctuations are left out, and if they are strong here they would add to the resistivity.", "In our tests on 19 superconductors, which were without spin–orbit coupling, λ in PBEsol missed the value inferred from experiment by a factor of 1.4 on average.", "It's in PBEsol since we don't run r²SCAN's linear response with spin–orbit coupling."], "caution": "Some of these results are doubtful; see the notes after them.", "structure": {"cell": {"a": 6.314}, "sites": [["Zr", "4a", 0, 0, 0], ["Ru", "4c", 0.25, 0.25, 0.25], ["Sb", "4b", 0.5, 0.5, 0.5]], "relaxed_in": "r²SCAN", "starting_structure": "a calculated one from the Materials Project"}, "values": {"resistivity_300K_microohm_cm": 59, "resistivity_rise_300K_percent_per_K": 0.36, "resistivity_77K_microohm_cm": 9.6, "resistivity_of_8nm_wire_along_best_of_three_axes_300K_microohm_cm": 70, "current_weighted_mean_free_path_300K_nm": 1.8, "drude_lifetime_300K_fs": 5.2, "electronic_thermal_conductivity_by_wiedemann_franz_300K_W_per_m_K": 12, "plasma_energy_eV": 4.0, "root_mean_square_fermi_speed_1e6_m_per_s": 0.3, "states_of_both_spins_at_fermi_level_per_eV_per_atom": 1.4, "electron_phonon_coupling_lambda": 0.78, "transport_electron_phonon_coupling": 0.79, "phonon_energy_below_which_half_of_the_transport_coupling_lies_meV": 18, "phonon_energy_below_which_half_of_the_resistivity_at_77K_lies_meV": 14}, "ground_state": {"method": "r²SCAN", "program": "dft", "energy_above_hull_meV_per_atom": 60, "magnetic_order": "none"}, "notes_on_the_results": {"notes": ["The values aren't for the structure given, but for the one to which it relaxes again in PBEsol without spin–orbit coupling, where its volume is 2.1% smaller.", "The density of states is averaged over much less than 0.1 eV, and a mean over that range differs from it.", "In μΩ cm, the resistivity is 1207 times the transport coupling, λ_tr, over the square of the plasma energy in eV, times 0.96 for how fully 300 K excites the phonons, and times 1.02 for the rest: the current favours the states that scatter least, and the bands change within kT of the Fermi level. The rise with temperature and the value at 77 K are by Ziman's formula, which at 77 K lay 10 to 80% above the full Boltzmann equation in our tests.", "The mean free path is so short that a real crystal's resistivity would begin to saturate, below the value given. The wire is a square one along an edge of the cubic cell, whose walls scatter every electron diffusely. Wires in other directions may differ: in our two tests on cubic metals, they gave up to 7% more in NiAl, and about twice as much in ReO₃.", "The mean free path isn't scaled to the converged plasma energy, and its convergence with the mesh for the Fermi surface wasn't checked. With an eighth of the points on the mesh for the Fermi surface, the resistivity comes out within 1%, and the wire's differs by under 1%. The full mesh's density of states is within 3% of the converged one. The phonons' own mesh wasn't refined. The phonons were calculated directly at none of the wavevectors that would double the primitive cell, so an instability there could be missed."]}, "run_times": {"this_property": ["PBEsol single point (3 atoms, 5×5×5 k-mesh): 4 s on 4 vCPUs (AMD EPYC).", "PBEsol relaxation, 2 runs (3 atoms): 5 s (9×9×9 k-mesh, 4 steps) and 7 s (15×15×15 k-mesh, 2 steps) on 4 vCPUs (AMD EPYC).", "PBEsol+SOC DFPT electron–phonon coupling with its ground state, Boltzmann resistivity and Eliashberg equations (3 atoms, 9×9×9 k-mesh, 3×3×3 q-mesh, 22×22×22 fine k- and q-mesh): 8.0 min on 60 vCPUs (Intel Xeon).", "Together these used 8.0 vCPU-hours."]}}